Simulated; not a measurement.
{"formula": "Sc5BiSb4", "space_group": "Immm", "property": "optical response and colour of a metal", "method": {"name": "r²SCAN+rVV10", "program": "dft", "known_error": "In our tests on 21 metals, its reflectance near 633 nm missed the measured one by 4 percentage points in the median, but by 19 to 28 in copper, TiN and AuAl₂, and in an earlier test by 38 in VN."}, "notes": ["The spectrum is that of independent particles, without local fields or spin–orbit coupling. The free electrons' damping isn't calculated, but taken as 0.1 eV. The transitions between bands are smeared by 0.1 eV, and their lifetimes, which would smooth peaks and dips, are left out.", "A reflectance is a flat surface's at normal incidence, and the colour is that of its mirror reflection in daylight. They and ε are means over polarisations. The film is free-standing and has that mean ε, and the sunlight is AM1.5G. The sphere is far smaller than the wavelength, and a value for a range is a mean over photon energy.", "The lowest plasmon is taken as the first energy at which ε₁ rises through zero with an ε₂ under 2, or under 5 if that zero is sharp. The strongest peak of energy loss can lie far higher. Over 8 eV ε₁ often grazes zero, so the plasmon can be many eV wide, and another zero could have counted. Its energy hasn't been tested against measurement."], "values": {"unscreened_plasma_energy_of_free_electrons_eV": 2.68, "polarisation_of_plasmon_and_onset": "none, as they are those of the mean ε", "lowest_plasmon_eV": 15.61, "interband_onset_eV": null, "reflectance_percent": {"450 nm": 45, "550 nm": 44, "633 nm": 45, "650 nm": 45}, "permittivity_at_633_nm": {"ε1": 8.2, "ε2": 16}, "interband_ε2": {"0.5 eV": 4.9, "0.75 eV": 4.9, "1 eV": 14, "1.25 eV": 17, "1.5 eV": 18, "2 eV": 16, "3 eV": 15, "5 eV": 7.3}, "colour_CIELAB": {"L*": 73, "a*": 1, "b*": 0, "C*": 1}, "sunlight_absorbed_by_an_opaque_piece_percent": 55, "daylight_through_a_10_nm_film_percent": 28, "width_of_hyperbolic_range_eV": 0.0, "absorption_of_a_small_sphere_in_water_um2_per_um3": {"400 to 700 nm": 12, "700 to 1350 nm": 4.3}, "mean_interband_ε2_from_800_to_2500_nm": 12}, "structure": {"cell": {"a": 4.162, "b": 5.887, "c": 20.79}, "sites": [["Sc", "2a", 0, 0, 0], ["Sc", "4i", 0, 0, 0.1994], ["Sc", "4i", 0, 0, 0.3973], ["Bi", "2d", 0.5, 0, 0.5], ["Sb", "4j", 0.5, 0, 0.0999], ["Sb", "4j", 0.5, 0, 0.2989]], "relaxed_in": "r²SCAN+rVV10", "starting_structure": "a calculated one from the Alexandria database"}, "ground_state": {"method": "r²SCAN+rVV10", "program": "dft", "energy_above_hull_meV_per_atom": 4, "magnetic_order": "none"}, "notes_on_the_results": {"notes": ["The mean ε₁ first rises through zero at 0.58 eV, but with an ε₂ of 6.6 that is too damped to count as a plasmon. The lowest zero that is sharp, or has little loss, is the plasmon at 15.61 eV.", "Up to 8 eV, the mean ε₂ of the transitions between bands has local peaks of 18 at 1.4 eV, 9.2 at 6.0 eV and 6.9 at 7.2 eV. It is already over 1 at 0.3 eV, the lowest energy that is looked at, so no onset is given. A clear window, in which it stays under 1 just above the plasmon, is looked for only where the plasmon lies under 5 eV.", "Between 0.5 and 5 eV, a small sphere of it in water absorbs with its most prominent peak at 0.56 eV, where its cross-section for each volume is 8.0 μm² per μm³ and ε is −2.5 + 7.2i for the polarisation that absorbs most. By 5 eV that cross-section has risen further, to 64. The sphere's plasmon needs ε₁ near −3.5 and a small ε₂."]}, "run_times": {"this_property": ["r²SCAN+rVV10 single point with independent-particle optics (10 atoms, 288 k-points, 144-point k-mesh for the optics, 163 bands, k·p interpolation between the k-points): 38 s on 16 vCPUs (AMD EPYC)."]}}